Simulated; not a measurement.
{"material": "amorphous SiO₂/largely crystalline HfO₂ with an oxide layer of 50% Be and 50% Zr", "family": "dipole layers between amorphous silica and largely crystalline hafnia", "design": {"dopant": "Zr", "codopant": "Be", "share": 50}, "added_cations_1e14_per_cm2": {"Be": 3.63, "Zr": 3.63}, "method": "Learned potentials made this structure. NEP89 quenched the two films, and PET-MAD relaxed them, and then, with every mass set to 25 u, melted the middle of the stack at 5000 K, held it at 3200 K for 4.5 ps, cooled it to 1400 K in 9 ps and then to 100 K, and relaxed it. r²SCAN at 500 eV (PAW, Γ point, dipole correction) then relaxed it for up to 12 steps, towards 0.12 eV/Å. Atoms tagged 0 stayed where the potentials put them, and those tagged 2 moved as one body. The undoped stacks' and crystalline oxides' values were calculated beforehand in the DFT code, with the same PAW files. A threshold shift is the vacuum step of a blank, which is the same stack with a layer of HfO₂, less this stack's.", "check_against_measurements": "This method missed its check: for six elements, differences between mean shifts were 0.32 V off, where 0.25 was allowed and predicting no change gives 0.44. That supports a large change's direction, and not its size. The other quantities are unchecked. No measured shift was compared for Be. No measured shift was compared for Zr.", "limits": "There is no silicon channel, gate metal or fixed charge, and the layer was put at the interface by hand. The potentials have no explicit long-range electrostatics. PET-MAD's energies favour large dipoles more than r²SCAN's do, so it probably exaggerates differences between layers. The slab's free faces can set its gap. The melt's height is fixed by an assumed volume for each oxide, which the added thickness mostly repeats.", "note": "This is one small glass. Its step scatters from glass to glass by 0.6 to 1.2 V, depending on the layer, so only the mean of many is a prediction. A state's shares are as the DFT code divides it among the atoms, and another division would give other shares.", "zero_of_the_shifts": "The blank only adds HfO₂ to HfO₂, which should shift nothing, yet its vacuum step lies 0.26 ± 0.05 V from that of the stack with no layer, for an unknown cause. So the zero of these shifts is unsure by about that much, and those from the blank were mostly more negative than the measured ones.", "threshold_shift_of_all_cells_V": {"mean": 0.034, "standard_error": 0.067, "cells": 128, "mean_from_the_stack_with_no_layer": 0.299}, "r2SCAN": {"vacuum_step_hafnia_less_silica_eV": -1.099, "slab_gap_eV": 4.124, "highest_filled_state_shares": {"Si": 0.0, "O": 0.95, "Hf": 0.05, "Zr": 0.0, "Be": 0.0}, "lowest_empty_state_shares": {"Si": 0.0, "O": 0.39, "Hf": 0.32, "Zr": 0.27, "Be": 0.02}, "threshold_shift_V": 0.248, "largest_force_left_eV_per_angstrom": 0.099, "dopants": {"Be": {"effective_coordination_number": 2.92, "oxygen_bond_angstrom": 1.563, "share_of_its_oxygens_on_Si": 0.3, "share_of_its_oxygens_on_Hf": 0.7}, "Zr": {"effective_coordination_number": 4.48, "oxygen_bond_angstrom": 2.034, "share_of_its_oxygens_on_Si": 0.32, "share_of_its_oxygens_on_Hf": 0.68}}, "Si_O_Si_bridges": 42, "oxygens_on_one_Si": 12, "O_O_bonds": 0}, "structure_from_the_learned_potentials": {"cell_angstrom": [10.5, 10.5, 28.0], "elements": "Si O Si O O O O O O Si O O O O Si Si O Si O Si O O O O Si O Si Si O O Si O O Si Si Si O O O Si O Si O O O Si Si Si Si O O O O O O O O O O O Si Si O O Si O O Si O O O O O O O Hf Hf O O Hf O O O Hf O O Hf O Hf O O Hf O Hf O O Hf Hf O O Hf O O Hf O O O O Hf Hf Hf O O O O O Hf O Hf O O O O O O O O Hf Hf O O O Hf Hf Hf O O O O O O Hf Hf O Zr O O Be O Zr O Be Be O Be O O Zr O Zr O O O O", "tags": "00010100001101010001111001111001111101100101001000011001000111011110001111212111112121212121211111221211212122221112212222211211122122121222122211111111111111111111", "positions_angstrom": [[9.522, 5.212, 6.285], [1.116, 10.161, 7.496], [8.882, 2.516, 6.278], [2.984, 5.973, 12.822], [2.77, 6.05, 5.453], [8.187, 2.889, 12.265], [8.828, 3.955, 5.501], [6.67, 3.954, 8.851], [2.35, 8.626, 5.57], [1.227, 9.735, 5.906], [8.608, 7.003, 14.822], [9.037, 5.218, 12.715], [7.623, 1.512, 6.011], [4.094, 8.258, 9.938], [9.323, 7.994, 6.225], [3.355, 4.413, 9.023], [2.025, 3.406, 5.19], [4.542, 7.228, 8.736], [2.175, 1.933, 7.241], [2.671, 9.136, 10.096], [8.261, 0.982, 10.553], [8.872, 4.335, 10.105], [0.914, 1.853, 9.497], [5.944, 7.46, 7.917], [6.15, 8.318, 6.537], [5.962, 5.06, 13.076], [9.266, 6.714, 13.359], [10.354, 8.159, 9.26], [2.777, 0.023, 9.225], [8.635, 5.38, 7.653], [1.447, 2.0, 5.784], [7.487, 9.024, 10.216], [6.054, 2.244, 10.787], [7.949, 7.597, 10.868], [9.2, 4.003, 11.652], [1.424, 2.88, 10.693], [1.71, 0.561, 5.063], [4.235, 3.102, 9.249], [6.397, 1.162, 16.988], [3.375, 7.465, 6.021], [9.518, 6.581, 5.442], [7.287, 1.665, 11.666], [7.717, 8.217, 6.117], [4.266, 5.748, 9.475], [3.365, 7.484, 7.646], [2.111, 4.739, 6.166], [1.834, 6.234, 13.915], [8.258, 4.146, 8.628], [6.875, 0.624, 7.177], [3.033, 4.495, 7.462], [9.944, 7.774, 7.731], [6.644, 6.656, 10.792], [0.217, 3.436, 11.632], [5.924, 9.937, 6.63], [8.842, 2.826, 7.876], [9.946, 9.695, 9.628], [4.935, 7.755, 5.566], [0.576, 4.932, 6.665], [10.242, 9.147, 5.536], [1.44, 8.124, 9.626], [8.416, 10.199, 9.606], [5.771, 2.675, 9.269], [5.98, 1.523, 8.17], [0.398, 6.824, 13.394], [3.531, 2.257, 15.816], [9.361, 7.179, 10.108], [8.492, 7.771, 12.402], [1.67, 0.915, 8.393], [10.326, 1.927, 5.906], [8.086, 10.448, 8.023], [2.075, 4.217, 9.978], [2.44, 2.114, 11.675], [3.378, 9.024, 17.171], [2.363, 7.453, 14.909], [1.421, 4.579, 22.933], [4.407, 8.084, 14.73], [8.426, 6.024, 21.402], [7.635, 4.527, 15.357], [6.853, 9.161, 17.795], [8.172, 5.018, 17.281], [3.632, 3.731, 16.588], [1.317, 8.648, 18.646], [6.67, 2.188, 20.927], [10.226, 7.283, 18.762], [1.415, 2.136, 22.87], [8.679, 3.345, 18.188], [3.17, 3.431, 22.509], [1.461, 6.158, 19.167], [6.671, 3.438, 22.513], [0.85, 9.742, 15.69], [4.924, 9.83, 22.929], [9.937, 0.898, 15.075], [10.168, 7.431, 20.912], [3.122, 7.652, 18.778], [9.318, 8.393, 17.442], [10.126, 5.765, 17.265], [7.912, 8.424, 16.098], [6.525, 0.793, 14.848], [6.674, 10.158, 21.116], [8.427, 9.836, 22.927], [5.047, 10.222, 17.694], [3.174, 4.902, 21.117], [2.212, 2.284, 14.814], [6.51, 7.581, 18.92], [10.171, 10.157, 21.106], [6.301, 4.023, 17.909], [3.169, 2.181, 20.921], [3.156, 6.264, 17.279], [4.924, 0.773, 21.407], [10.174, 8.685, 22.495], [1.422, 0.77, 21.394], [10.163, 2.185, 20.915], [8.359, 6.349, 19.227], [4.823, 8.758, 19.185], [1.254, 0.805, 19.25], [8.422, 2.143, 22.879], [4.924, 6.02, 21.406], [4.811, 1.877, 14.902], [3.176, 8.683, 22.499], [6.684, 7.436, 20.92], [3.178, 7.43, 20.917], [3.176, 10.154, 21.109], [4.918, 4.582, 22.937], [6.703, 0.772, 12.854], [5.208, 6.108, 15.31], [1.424, 7.388, 22.865], [5.8, 9.344, 15.5], [4.917, 5.258, 17.125], [10.226, 2.1, 18.789], [8.434, 7.392, 22.878], [6.673, 4.909, 21.124], [8.384, 10.043, 15.116], [8.422, 0.777, 21.401], [1.423, 6.016, 21.398], [6.833, 2.148, 18.69], [4.917, 2.138, 22.883], [8.102, 1.962, 14.957], [4.929, 7.389, 22.876], [8.424, 4.586, 22.934], [10.173, 4.903, 21.113], [4.935, 6.213, 19.088], [6.679, 8.686, 22.505], [10.17, 3.432, 22.505], [1.425, 9.83, 22.92], [2.288, 0.582, 12.954], [5.19, 0.99, 19.235], [10.466, 1.128, 17.025], [1.135, 3.436, 14.672], [3.33, 1.062, 16.947], [1.527, 4.994, 17.219], [8.432, 1.052, 19.286], [6.379, 5.222, 14.52], [1.915, 8.965, 14.955], [0.424, 0.568, 13.37], [8.627, 3.376, 14.802], [3.148, 9.714, 14.323], [2.487, 9.606, 11.621], [1.636, 10.357, 17.482], [1.543, 4.95, 14.96], [4.985, 6.211, 11.948], [10.178, 3.063, 14.829], [1.105, 3.45, 18.192], [6.814, 6.59, 17.149], [5.124, 7.857, 12.994]]}, "structure_after_r2SCAN": {"cell_angstrom": [10.5, 10.5, 28.0], "elements": "Si O Si O O O O O O Si O O O O Si Si O Si O Si O O O O Si O Si Si O O Si O O Si Si Si O O O Si O Si O O O Si Si Si Si O O O O O O O O O O O Si Si O O Si O O Si O O O O O O O Hf Hf O O Hf O O O Hf O O Hf O Hf O O Hf O Hf O O Hf Hf O O Hf O O Hf O O O O Hf Hf Hf O O O O O Hf O Hf O O O O O O O O Hf Hf O O O Hf Hf Hf O O O O O O Hf Hf O Zr O O Be O Zr O Be Be O Be O O Zr O Zr O O O O", "tags": "00010100001101010001111001111001111101100101001000011001000111011110001111212111112121212121211111221211212122221112212222211211122122121222122211111111111111111111", "positions_angstrom": [[9.522, 5.212, 6.285], [1.116, 10.161, 7.496], [8.882, 2.516, 6.278], [3.132, 5.825, 12.654], [2.77, 6.05, 5.453], [8.24, 2.858, 12.228], [8.828, 3.955, 5.501], [6.67, 3.954, 8.851], [2.35, 8.626, 5.57], [1.227, 9.735, 5.906], [8.854, 6.893, 14.767], [9.124, 5.17, 12.66], [7.623, 1.512, 6.011], [4.14, 8.285, 9.905], [9.323, 7.994, 6.225], [3.358, 4.413, 9.019], [2.025, 3.406, 5.19], [4.542, 7.228, 8.736], [2.175, 1.933, 7.241], [2.718, 9.147, 10.049], [8.319, 1.014, 10.467], [8.92, 4.312, 10.082], [0.924, 1.833, 9.505], [5.944, 7.46, 7.917], [6.15, 8.318, 6.537], [6.111, 4.903, 12.97], [9.438, 6.647, 13.277], [10.412, 8.162, 9.239], [2.817, 0.034, 9.182], [8.635, 5.38, 7.653], [1.447, 2.0, 5.784], [7.574, 9.011, 10.237], [6.08, 2.226, 10.779], [8.05, 7.574, 10.857], [9.263, 3.955, 11.613], [1.476, 2.855, 10.678], [1.71, 0.561, 5.063], [4.246, 3.112, 9.262], [6.585, 1.046, 16.83], [3.375, 7.465, 6.021], [9.518, 6.581, 5.442], [7.35, 1.645, 11.604], [7.717, 8.217, 6.117], [4.28, 5.745, 9.462], [3.365, 7.484, 7.646], [2.111, 4.739, 6.166], [1.998, 6.111, 13.754], [8.258, 4.146, 8.628], [6.875, 0.624, 7.177], [3.033, 4.495, 7.462], [9.944, 7.774, 7.731], [6.779, 6.6, 10.738], [0.271, 3.377, 11.626], [5.924, 9.937, 6.63], [8.842, 2.826, 7.876], [10.001, 9.699, 9.605], [4.935, 7.755, 5.566], [0.576, 4.932, 6.665], [10.242, 9.147, 5.536], [1.498, 8.126, 9.582], [8.467, 10.19, 9.585], [5.777, 2.671, 9.269], [5.98, 1.523, 8.17], [0.571, 6.72, 13.226], [3.726, 2.12, 15.679], [9.46, 7.165, 10.102], [8.612, 7.729, 12.389], [1.67, 0.915, 8.393], [10.326, 1.927, 5.906], [8.086, 10.448, 8.023], [2.064, 4.211, 9.946], [2.553, 2.126, 11.62], [3.603, 8.858, 16.985], [2.533, 7.325, 14.743], [1.667, 4.386, 22.749], [4.571, 7.981, 14.651], [8.672, 5.831, 21.218], [7.8, 4.421, 15.227], [7.077, 9.053, 17.676], [8.409, 4.889, 17.156], [3.869, 3.588, 16.432], [1.546, 8.471, 18.454], [6.915, 1.995, 20.743], [10.461, 7.123, 18.585], [1.66, 1.942, 22.686], [8.913, 3.181, 18.001], [3.416, 3.238, 22.325], [1.703, 5.983, 18.991], [6.917, 3.245, 22.329], [1.025, 9.602, 15.494], [5.17, 9.636, 22.745], [10.098, 0.805, 14.937], [10.414, 7.238, 20.728], [3.351, 7.49, 18.605], [9.516, 8.268, 17.333], [10.365, 5.629, 17.098], [8.116, 8.326, 15.986], [6.709, 0.665, 14.725], [6.92, 9.965, 20.932], [8.673, 9.643, 22.743], [5.259, 10.079, 17.54], [3.42, 4.709, 20.933], [2.377, 2.177, 14.716], [6.734, 7.444, 18.759], [10.416, 9.964, 20.922], [6.543, 3.896, 17.801], [3.415, 1.988, 20.737], [3.401, 6.114, 17.104], [5.17, 0.579, 21.223], [10.42, 8.492, 22.311], [1.668, 0.576, 21.21], [10.409, 1.992, 20.731], [8.595, 6.163, 19.045], [5.038, 8.598, 19.01], [1.485, 0.629, 19.058], [8.668, 1.95, 22.695], [5.17, 5.827, 21.222], [4.964, 1.721, 14.72], [3.421, 8.49, 22.315], [6.93, 7.243, 20.736], [3.424, 7.236, 20.733], [3.422, 9.961, 20.925], [5.164, 4.388, 22.753], [6.832, 0.655, 12.736], [5.419, 6.008, 15.176], [1.669, 7.195, 22.681], [5.998, 9.227, 15.384], [5.163, 5.11, 16.979], [10.456, 1.932, 18.613], [8.68, 7.199, 22.694], [6.919, 4.716, 20.94], [8.568, 9.935, 14.987], [8.668, 0.583, 21.217], [1.669, 5.822, 21.214], [7.074, 2.002, 18.53], [5.163, 1.945, 22.699], [8.265, 1.856, 14.819], [5.175, 7.196, 22.692], [8.669, 4.393, 22.75], [10.419, 4.71, 20.929], [5.17, 6.059, 18.928], [6.925, 8.493, 22.321], [10.415, 3.239, 22.321], [1.671, 9.636, 22.736], [2.461, 0.572, 12.896], [5.428, 0.83, 19.076], [10.677, 0.972, 16.863], [1.294, 3.326, 14.533], [3.533, 0.914, 16.79], [1.763, 4.851, 17.053], [8.668, 0.888, 19.106], [6.571, 5.114, 14.397], [2.088, 8.838, 14.747], [0.583, 0.559, 13.232], [8.783, 3.274, 14.679], [3.327, 9.611, 14.188], [2.547, 9.598, 11.569], [1.838, 10.183, 17.287], [1.727, 4.829, 14.792], [5.131, 6.076, 11.87], [10.338, 2.985, 14.758], [1.322, 3.292, 17.989], [7.036, 6.465, 16.997], [5.263, 7.725, 12.914]]}, "run_times": ["melt and quench of 2 cells with the learned potential PET-MAD, 64 runs (164 atoms): 2,131 to 5,766 s each on 4 vCPUs (AMD EPYC, Intel Xeon).", "r²SCAN relaxation, 128 runs (164 atoms): 101 to 643 s each on 16 vCPUs (AMD EPYC, Intel Xeon).", "HSE06 single point, 4 runs (164 atoms): 531 to 794 s each on 16 vCPUs (AMD EPYC, Intel Xeon)."]}